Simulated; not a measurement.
{"material": "monolayer SnS₂ on Sn(101)", "family": "contacts to monolayer semiconductors", "design": {"channel": "SnS2", "contact": "Sn", "face": "(101)"}, "system": "monolayer SnS₂ on Sn(101)", "channel": "SnS₂", "contact": "Sn", "contact_structure": "white tin", "contact_face": "(101)", "method": "One unstrained sheet on a slab of the contact, relaxed in r²SCAN+rVV10 by our DFT code, with 0.1 eV of Gaussian smearing, from a structure that the learned potential PET-MAD had chosen and relaxed. The free sheet's HSE06 band edges, with spin–orbit shifts from r²SCAN in VASP, are placed by the electrostatic potential at the sheet's innermost atoms. The values are the cells' weighted mean.", "check_against_measurements": {"summary": "Against published spectra of 18 monolayers on clean conductors (such as those of Bruix et al.), hole barriers were 0.20 eV off (root mean square, and 0.64 at worst), and the change from one channel to another 0.13 eV off, while three monolayer transistors' electron barriers (Xing et al. and Liu et al.) were 0.16 to 0.63 eV under the calculated ones. The change from one contact to another is much less sure: in those spectra it was 0.23 eV off, no better than predicting no change (0.20), and in devices, mostly of thicker flakes that were calculated as one sheet, it was 0.34 eV off against 0.42, a gain that rests on one laboratory's series, with only 5 of 14 large calculated changes measured at half their size or more. One more measured contact gave no result, as its relaxation didn't settle. A later comparison, with one spectrum each of MoSSe, WSSe, PtTe₂, phosphorene, arsenene and PbI₂ (such as that of Sakano et al.), was worse: their hole barriers were 0.38 eV off (0.73 for phosphorene), and a change of channel 0.41 eV, against 0.73 for predicting none. Beyond those, only the dichalcogenides of Mo and W, PtSe₂, InSe and GaSe were compared. The other properties, the metallic compounds and most of the other contacts weren't.", "properties": {"electron barrier": {"bar": "missed, with an error of 0.23 eV in a change of contact in spectra, against 0.20 for predicting no change, though it met the bar in devices and, over all the spectra, for a change of channel", "least_change_taken_as_resolved": "0.45 eV"}, "hole barrier": {"bar": "missed, with an error of 0.23 eV in a change of contact in spectra, against 0.20 for predicting no change, though it met the bar in devices and, over all the spectra, for a change of channel", "least_change_taken_as_resolved": "0.45 eV"}}, "failed": {"a barrier's change between two contacts, against spectra": "an error in a change of 0.23 eV, against a bar of 0.40 and 0.20 for predicting no change, though it beat that against devices"}}, "limits": "This is an ideal, clean and static contact to an undoped sheet, unlike a metal that is evaporated straight onto one. The free sheet's edges are moved rigidly, which leaves out the contact's screening of the gap and the mixing of their states. Barriers read from transistors can be far lower. Only pure Fe, Co and Ni have spin, and no charge density wave is looked for, though a contact's free top layer can relax into one. The sheet can shift one thin slab's work function by up to about 0.3 eV.", "definitions": "The electron barrier is the sheet's conduction edge less the Fermi level, and the hole barrier the Fermi level less its valence edge. The spacing is between the two facing planes of atoms. The work of separation parts the two without letting either relax.", "free_sheet": {"structure": "1T", "lattice_A": [3.655, 3.655], "ionisation_energy_eV": 7.399, "electron_affinity_eV": 4.935}, "values": {"electron_barrier_eV": 0.199, "hole_barrier_eV": 2.265, "work_function_of_slab_underside_eV": 4.344, "vacuum_level_change_on_adding_sheet_eV": 0.791, "rigid_work_of_separation_J_per_m2": 0.477, "spacing_between_outer_planes_A": 2.615}, "cells": [{"contact_thickness": "8 planes", "contact_strains": [-0.0099, -0.0249], "area_A2": 150.42, "weight": 0.5, "values": {"electron_barrier_eV": 0.203, "hole_barrier_eV": 2.261, "work_function_of_slab_underside_eV": 4.385, "vacuum_level_change_on_adding_sheet_eV": 0.75, "rigid_work_of_separation_J_per_m2": 0.477, "spacing_between_outer_planes_A": 2.638}, "largest_force_eV_per_A": 0.034, "structure_from_learned_potential": {"cell_A": [[-3.655, 12.662, 0.0], [-9.138, -9.496, 0.0], [0.0, 0.0, 29.031]], "symbols": ["Sn", "S", "S", "Sn", "S", "S", "Sn", "S", "S", "Sn", "S", "S", "Sn", "S", "S", "Sn", "S", "S", "Sn", "S", "S", "Sn", "S", "S", "Sn", "S", "S", "Sn", "S", "S", "Sn", "S", "S", "Sn", "S", "S", "Sn", "S", "S", "Sn", "Sn", "Sn", "Sn", "Sn", "Sn", "Sn", "Sn", "Sn", "Sn", "Sn", "Sn", "Sn", "Sn", "Sn", "Sn", "Sn", "Sn", "Sn", "Sn", "Sn", "Sn", "Sn", "Sn", "Sn", "Sn", "Sn", "Sn", "Sn", "Sn", "Sn", "Sn", "Sn", "Sn", "Sn", "Sn", "Sn", "Sn", "Sn", "Sn", "Sn", "Sn", "Sn", "Sn", "Sn", "Sn", "Sn", "Sn", "Sn", "Sn", "Sn", "Sn", "Sn", "Sn", "Sn", "Sn", "Sn", "Sn", "Sn", "Sn", "Sn", "Sn", "Sn", "Sn"], "positions_A": [[-7.613, -5.977, 20.551], [-7.627, -3.852, 22.001], [-5.798, -4.89, 19.034], [-9.438, -2.75, 20.568], [-9.439, -0.657, 22.031], [-7.603, -1.72, 19.055], [-11.261, 0.398, 20.557], [-11.275, 2.51, 22.002], [-9.434, 1.439, 19.045], [-5.787, -2.774, 20.572], [-5.786, -0.661, 22.021], [-3.97, -1.731, 19.04], [-7.615, 0.397, 20.565], [-7.623, 2.514, 22.008], [-5.798, 1.437, 19.045], [-9.448, 3.548, 20.526], [-9.426, 5.653, 21.993], [-7.619, 4.61, 19.004], [-3.967, 0.383, 20.544], [-3.972, 2.499, 22.002], [-2.152, 1.427, 19.027], [-5.804, 3.542, 20.535], [-5.774, 5.657, 21.982], [-3.958, 4.603, 19.016], [-7.606, 6.719, 20.533], [-7.615, 8.816, 22.005], [-5.781, 7.782, 19.024], [-0.308, 0.378, 20.527], [-0.307, 2.486, 21.997], [1.51, 1.432, 19.014], [-2.148, 3.517, 20.547], [-2.136, 5.648, 21.982], [-0.306, 4.595, 19.038], [-3.952, 6.746, 20.539], [-3.955, 8.83, 22.013], [-2.106, 7.784, 19.041], [-5.779, 9.883, 20.549], [-5.791, 11.996, 21.999], [-3.954, 10.931, 19.032], [-8.95, -5.162, 16.243], [-8.682, -0.818, 16.16], [-8.494, 3.524, 16.114], [-4.58, -4.76, 16.269], [-4.35, -0.446, 16.179], [-4.161, 3.92, 16.153], [-3.881, 8.307, 16.213], [-0.029, -0.042, 16.155], [-5.867, 6.241, 15.439], [-5.662, 10.564, 15.407], [-1.763, 2.29, 15.467], [-10.669, -2.882, 15.426], [-10.488, 1.455, 15.435], [-10.208, 5.869, 15.454], [-6.322, -2.498, 15.42], [-6.132, 1.85, 15.467], [-7.875, -4.068, 13.395], [-7.647, 0.285, 13.395], [-7.418, 4.638, 13.395], [-3.535, -3.672, 13.395], [-3.306, 0.681, 13.395], [-3.078, 5.033, 13.395], [-2.849, 9.386, 13.395], [-8.104, -8.42, 13.395], [-4.875, 7.281, 12.687], [-0.991, -1.029, 12.687], [-9.9, -6.172, 12.687], [-9.672, -1.82, 12.687], [-9.444, 2.533, 12.687], [-5.56, -5.777, 12.687], [-5.332, -1.424, 12.687], [-5.103, 2.928, 12.687], [-6.841, -2.991, 10.509], [-6.612, 1.362, 10.509], [-6.384, 5.714, 10.509], [-2.5, -2.595, 10.509], [-2.272, 1.757, 10.509], [-2.043, 6.11, 10.509], [-10.953, 0.966, 10.509], [-7.069, -7.344, 10.509], [-3.84, 8.357, 9.726], [-9.095, -9.449, 9.726], [-8.866, -5.096, 9.726], [-8.638, -0.744, 9.726], [-8.409, 3.609, 9.726], [-4.526, -4.7, 9.726], [-4.297, -0.348, 9.726], [-4.069, 4.005, 9.726], [-5.807, -1.915, 7.686], [-5.578, 2.438, 7.686], [-5.35, 6.791, 7.686], [-1.466, -1.519, 7.686], [-1.238, 2.834, 7.686], [-10.147, -2.31, 7.686], [-9.919, 2.042, 7.686], [-6.035, -6.267, 7.686], [-2.806, 9.434, 7.0], [-8.06, -8.372, 7.0], [-7.832, -4.02, 7.0], [-7.603, 0.333, 7.0], [-7.375, 4.686, 7.0], [-3.491, -3.624, 7.0], [-3.263, 0.729, 7.0], [-3.034, 5.081, 7.0]]}, "structure_after_dft": {"cell_A": [[-3.655, 12.662, 0.0], [-9.138, -9.496, 0.0], [0.0, 0.0, 29.031]], "symbols": ["Sn", "S", "S", "Sn", "S", "S", "Sn", "S", "S", "Sn", "S", "S", "Sn", "S", "S", "Sn", "S", "S", "Sn", "S", "S", "Sn", "S", "S", "Sn", "S", "S", "Sn", "S", "S", "Sn", "S", "S", "Sn", "S", "S", "Sn", "S", "S", "Sn", "Sn", "Sn", "Sn", "Sn", "Sn", "Sn", "Sn", "Sn", "Sn", "Sn", "Sn", "Sn", "Sn", "Sn", "Sn", "Sn", "Sn", "Sn", "Sn", "Sn", "Sn", "Sn", "Sn", "Sn", "Sn", "Sn", "Sn", "Sn", "Sn", "Sn", "Sn", "Sn", "Sn", "Sn", "Sn", "Sn", "Sn", "Sn", "Sn", "Sn", "Sn", "Sn", "Sn", "Sn", "Sn", "Sn", "Sn", "Sn", "Sn", "Sn", "Sn", "Sn", "Sn", "Sn", "Sn", "Sn", "Sn", "Sn", "Sn", "Sn", "Sn", "Sn", "Sn"], "positions_A": [[-7.603, -5.988, 20.41], [-7.635, -3.862, 21.888], [-5.807, -4.874, 18.876], [-9.44, -2.755, 20.466], [-9.438, -0.646, 21.919], [-7.597, -1.723, 18.925], [-11.252, 0.395, 20.435], [-11.254, 2.509, 21.869], [-9.424, 1.418, 18.908], [-5.784, -2.781, 20.463], [-5.785, -0.658, 21.904], [-3.955, -1.734, 18.909], [-7.608, 0.386, 20.438], [-7.606, 2.518, 21.848], [-5.788, 1.407, 18.9], [-9.442, 3.54, 20.363], [-9.4, 5.628, 21.842], [-7.612, 4.584, 18.803], [-3.955, 0.368, 20.42], [-3.97, 2.5, 21.839], [-2.139, 1.405, 18.88], [-5.801, 3.525, 20.35], [-5.766, 5.617, 21.819], [-3.947, 4.585, 18.83], [-7.598, 6.715, 20.38], [-7.605, 8.812, 21.88], [-5.764, 7.798, 18.855], [-0.295, 0.367, 20.393], [-0.298, 2.477, 21.851], [1.515, 1.412, 18.846], [-2.138, 3.497, 20.383], [-2.159, 5.613, 21.844], [-0.308, 4.604, 18.889], [-3.951, 6.745, 20.4], [-3.947, 8.828, 21.89], [-2.091, 7.789, 18.902], [-5.771, 9.879, 20.426], [-5.779, 11.992, 21.877], [-3.937, 10.924, 18.904], [-8.952, -5.175, 16.228], [-8.654, -0.808, 16.262], [-8.554, 3.509, 16.144], [-4.502, -4.696, 16.372], [-4.352, -0.457, 16.207], [-4.215, 3.882, 16.155], [-3.856, 8.325, 16.395], [-0.066, -0.049, 16.162], [-5.828, 6.265, 15.509], [-5.672, 10.518, 15.513], [-1.787, 2.301, 15.544], [-10.655, -2.848, 15.511], [-10.533, 1.416, 15.555], [-10.153, 5.921, 15.538], [-6.325, -2.503, 15.509], [-6.197, 1.829, 15.589], [-7.875, -4.068, 13.43], [-7.647, 0.285, 13.43], [-7.418, 4.638, 13.43], [-3.535, -3.672, 13.43], [-3.306, 0.681, 13.43], [-3.078, 5.033, 13.43], [-2.849, 9.386, 13.43], [-8.104, -8.42, 13.43], [-4.875, 7.281, 12.803], [-0.991, -1.029, 12.803], [-9.9, -6.172, 12.803], [-9.672, -1.82, 12.803], [-9.444, 2.533, 12.803], [-5.56, -5.777, 12.803], [-5.332, -1.424, 12.803], [-5.103, 2.928, 12.803], [-6.841, -2.991, 10.626], [-6.612, 1.362, 10.626], [-6.384, 5.714, 10.626], [-2.5, -2.595, 10.626], [-2.272, 1.757, 10.626], [-2.043, 6.11, 10.626], [-10.953, 0.966, 10.626], [-7.069, -7.344, 10.626], [-3.84, 8.357, 9.809], [-9.095, -9.449, 9.809], [-8.866, -5.096, 9.809], [-8.638, -0.744, 9.809], [-8.409, 3.609, 9.809], [-4.526, -4.7, 9.809], [-4.297, -0.348, 9.809], [-4.069, 4.005, 9.809], [-5.807, -1.915, 7.789], [-5.578, 2.438, 7.789], [-5.35, 6.791, 7.789], [-1.466, -1.519, 7.789], [-1.238, 2.834, 7.789], [-10.147, -2.31, 7.789], [-9.919, 2.042, 7.789], [-6.035, -6.267, 7.789], [-2.806, 9.434, 7.105], [-8.06, -8.372, 7.105], [-7.832, -4.02, 7.105], [-7.603, 0.333, 7.105], [-7.375, 4.686, 7.105], [-3.491, -3.624, 7.105], [-3.263, 0.729, 7.105], [-3.034, 5.081, 7.105]]}}, {"contact_thickness": "10 planes", "contact_strains": [-0.0099, -0.0249], "area_A2": 150.42, "weight": 0.5, "values": {"electron_barrier_eV": 0.195, "hole_barrier_eV": 2.268, "work_function_of_slab_underside_eV": 4.302, "vacuum_level_change_on_adding_sheet_eV": 0.833, "rigid_work_of_separation_J_per_m2": 0.476, "spacing_between_outer_planes_A": 2.591}, "largest_force_eV_per_A": 0.008, "structure_from_learned_potential": {"cell_A": [[-3.655, 12.662, 0.0], [-9.138, -9.496, 0.0], [0.0, 0.0, 31.832]], "symbols": ["Sn", "S", "S", "Sn", "S", "S", "Sn", "S", "S", "Sn", "S", "S", "Sn", "S", "S", "Sn", "S", "S", "Sn", "S", "S", "Sn", "S", "S", "Sn", "S", "S", "Sn", "S", "S", "Sn", "S", "S", "Sn", "S", "S", "Sn", "S", "S", "Sn", "Sn", "Sn", "Sn", "Sn", "Sn", "Sn", "Sn", "Sn", "Sn", "Sn", "Sn", "Sn", "Sn", "Sn", "Sn", "Sn", "Sn", "Sn", "Sn", "Sn", "Sn", "Sn", "Sn", "Sn", "Sn", "Sn", "Sn", "Sn", "Sn", "Sn", "Sn", "Sn", "Sn", "Sn", "Sn", "Sn", "Sn", "Sn", "Sn", "Sn", "Sn", "Sn", "Sn", "Sn", "Sn", "Sn", "Sn", "Sn", "Sn", "Sn", "Sn", "Sn", "Sn", "Sn", "Sn", "Sn", "Sn", "Sn", "Sn", "Sn", "Sn", "Sn", "Sn", "Sn", "Sn", "Sn", "Sn", "Sn", "Sn", "Sn", "Sn", "Sn", "Sn", "Sn", "Sn", "Sn", "Sn", "Sn", "Sn"], "positions_A": [[-15.666, -3.984, 23.354], [-15.688, -1.87, 24.797], [-13.846, -2.934, 21.835], [-17.515, -0.825, 23.334], [-17.521, 1.279, 24.805], [-15.696, 0.222, 21.82], [-19.354, 2.323, 23.341], [-19.34, 4.441, 24.794], [-17.505, 3.386, 21.837], [-13.858, -0.825, 23.327], [-13.847, 1.276, 24.803], [-12.035, 0.233, 21.808], [-15.69, 2.308, 23.36], [-15.695, 4.436, 24.812], [-13.866, 3.387, 21.841], [-17.508, 5.535, 23.376], [-17.502, 7.633, 24.832], [-15.67, 6.571, 21.856], [-12.022, 2.329, 23.344], [-12.027, 4.441, 24.805], [-10.198, 3.394, 21.819], [-13.861, 5.515, 23.386], [-13.849, 7.633, 24.827], [-12.044, 6.561, 21.839], [-15.678, 8.691, 23.366], [-15.688, 10.804, 24.807], [-13.86, 9.73, 21.843], [-8.364, 2.357, 23.34], [-8.367, 4.453, 24.805], [-6.519, 3.405, 21.836], [-10.194, 5.497, 23.348], [-10.203, 7.618, 24.794], [-8.371, 6.56, 21.822], [-12.034, 8.683, 23.35], [-12.037, 10.793, 24.804], [-10.214, 9.718, 21.831], [-13.865, 11.839, 23.331], [-13.842, 13.944, 24.793], [-12.024, 12.895, 21.81], [-8.89, -5.182, 19.045], [-8.721, -0.798, 18.951], [-8.439, 3.582, 19.084], [-4.566, -4.794, 19.056], [-4.38, -0.4, 19.028], [-4.091, 3.947, 19.023], [-3.902, 8.289, 18.988], [-0.014, 0.024, 19.113], [-5.897, 6.218, 18.246], [-5.623, 10.63, 18.279], [-1.741, 2.277, 18.228], [-10.701, -2.9, 18.296], [-10.434, 1.529, 18.254], [-10.205, 5.836, 18.225], [-6.338, -2.485, 18.313], [-6.099, 1.89, 18.241], [-7.875, -4.068, 16.227], [-7.647, 0.285, 16.227], [-7.418, 4.638, 16.227], [-3.535, -3.672, 16.227], [-3.306, 0.681, 16.227], [-3.078, 5.033, 16.227], [-2.849, 9.386, 16.227], [-8.104, -8.42, 16.227], [-4.875, 7.281, 15.493], [-0.991, -1.029, 15.493], [-9.9, -6.172, 15.493], [-9.672, -1.82, 15.493], [-9.444, 2.533, 15.493], [-5.56, -5.777, 15.493], [-5.332, -1.424, 15.493], [-5.103, 2.928, 15.493], [-6.841, -2.991, 13.402], [-6.612, 1.362, 13.402], [-6.384, 5.714, 13.402], [-2.5, -2.595, 13.402], [-2.272, 1.757, 13.402], [-2.043, 6.11, 13.402], [-10.953, 0.966, 13.402], [-7.069, -7.344, 13.402], [-3.84, 8.357, 12.614], [-9.095, -9.449, 12.614], [-8.866, -5.096, 12.614], [-8.638, -0.744, 12.614], [-8.409, 3.609, 12.614], [-4.526, -4.7, 12.614], [-4.297, -0.348, 12.614], [-4.069, 4.005, 12.614], [-5.807, -1.915, 10.488], [-5.578, 2.438, 10.488], [-5.35, 6.791, 10.488], [-1.466, -1.519, 10.488], [-1.238, 2.834, 10.488], [-10.147, -2.31, 10.488], [-9.919, 2.042, 10.488], [-6.035, -6.267, 10.488], [-2.806, 9.434, 9.741], [-8.06, -8.372, 9.741], [-7.832, -4.02, 9.741], [-7.603, 0.333, 9.741], [-7.375, 4.686, 9.741], [-3.491, -3.624, 9.741], [-3.263, 0.729, 9.741], [-3.034, 5.081, 9.741], [-4.772, -0.838, 7.698], [-4.544, 3.514, 7.698], [-4.316, 7.867, 7.698], [-0.432, -0.442, 7.698], [-9.341, -5.586, 7.698], [-9.113, -1.234, 7.698], [-8.884, 3.119, 7.698], [-5.001, -5.191, 7.698], [-10.91, 1.014, 7.0], [-7.026, -7.296, 7.0], [-6.798, -2.943, 7.0], [-6.569, 1.409, 7.0], [-6.341, 5.762, 7.0], [-2.457, -2.547, 7.0], [-2.229, 1.805, 7.0], [-2.0, 6.158, 7.0]]}, "structure_after_dft": {"cell_A": [[-3.655, 12.662, 0.0], [-9.138, -9.496, 0.0], [0.0, 0.0, 31.832]], "symbols": ["Sn", "S", "S", "Sn", "S", "S", "Sn", "S", "S", "Sn", "S", "S", "Sn", "S", "S", "Sn", "S", "S", "Sn", "S", "S", "Sn", "S", "S", "Sn", "S", "S", "Sn", "S", "S", "Sn", "S", "S", "Sn", "S", "S", "Sn", "S", "S", "Sn", "Sn", "Sn", "Sn", "Sn", "Sn", "Sn", "Sn", "Sn", "Sn", "Sn", "Sn", "Sn", "Sn", "Sn", "Sn", "Sn", "Sn", "Sn", "Sn", "Sn", "Sn", "Sn", "Sn", "Sn", "Sn", "Sn", "Sn", "Sn", "Sn", "Sn", "Sn", "Sn", "Sn", "Sn", "Sn", "Sn", "Sn", "Sn", "Sn", "Sn", "Sn", "Sn", "Sn", "Sn", "Sn", "Sn", "Sn", "Sn", "Sn", "Sn", "Sn", "Sn", "Sn", "Sn", "Sn", "Sn", "Sn", "Sn", "Sn", "Sn", "Sn", "Sn", "Sn", "Sn", "Sn", "Sn", "Sn", "Sn", "Sn", "Sn", "Sn", "Sn", "Sn", "Sn", "Sn", "Sn", "Sn", "Sn", "Sn"], "positions_A": [[-15.651, -4.006, 23.185], [-15.666, -1.889, 24.628], [-13.832, -2.959, 21.646], [-17.5, -0.856, 23.172], [-17.521, 1.252, 24.625], [-15.693, 0.193, 21.63], [-19.34, 2.295, 23.142], [-19.346, 4.385, 24.622], [-17.491, 3.376, 21.656], [-13.85, -0.848, 23.136], [-13.826, 1.228, 24.634], [-12.026, 0.206, 21.584], [-15.678, 2.279, 23.198], [-15.712, 4.396, 24.682], [-13.878, 3.38, 21.678], [-17.498, 5.519, 23.238], [-17.48, 7.638, 24.675], [-15.636, 6.55, 21.694], [-12.016, 2.305, 23.18], [-12.013, 4.407, 24.681], [-10.19, 3.38, 21.63], [-13.852, 5.493, 23.282], [-13.845, 7.649, 24.684], [-12.032, 6.538, 21.694], [-15.66, 8.67, 23.188], [-15.664, 10.789, 24.608], [-13.833, 9.696, 21.66], [-8.354, 2.339, 23.172], [-8.331, 4.427, 24.659], [-6.493, 3.385, 21.647], [-10.182, 5.474, 23.226], [-10.191, 7.617, 24.654], [-8.377, 6.534, 21.659], [-12.018, 8.653, 23.194], [-12.028, 10.782, 24.604], [-10.198, 9.686, 21.659], [-13.854, 11.817, 23.115], [-13.821, 13.889, 24.608], [-11.997, 12.868, 21.587], [-8.918, -5.249, 19.024], [-8.808, -0.872, 18.935], [-8.473, 3.565, 19.224], [-4.581, -4.825, 19.05], [-4.459, -0.454, 18.981], [-4.132, 3.921, 19.111], [-3.954, 8.269, 19.016], [-0.014, 0.013, 19.114], [-5.917, 6.179, 18.272], [-5.644, 10.631, 18.313], [-1.794, 2.248, 18.276], [-10.79, -2.97, 18.379], [-10.424, 1.521, 18.273], [-10.202, 5.786, 18.263], [-6.407, -2.532, 18.371], [-6.137, 1.897, 18.269], [-7.875, -4.068, 16.264], [-7.647, 0.285, 16.264], [-7.418, 4.638, 16.264], [-3.535, -3.672, 16.264], [-3.306, 0.681, 16.264], [-3.078, 5.033, 16.264], [-2.849, 9.386, 16.264], [-8.104, -8.42, 16.264], [-4.875, 7.281, 15.554], [-0.991, -1.029, 15.554], [-9.9, -6.172, 15.554], [-9.672, -1.82, 15.554], [-9.444, 2.533, 15.554], [-5.56, -5.777, 15.554], [-5.332, -1.424, 15.554], [-5.103, 2.928, 15.554], [-6.841, -2.991, 13.461], [-6.612, 1.362, 13.461], [-6.384, 5.714, 13.461], [-2.5, -2.595, 13.461], [-2.272, 1.757, 13.461], [-2.043, 6.11, 13.461], [-10.953, 0.966, 13.461], [-7.069, -7.344, 13.461], [-3.84, 8.357, 12.724], [-9.095, -9.449, 12.724], [-8.866, -5.096, 12.724], [-8.638, -0.744, 12.724], [-8.409, 3.609, 12.724], [-4.526, -4.7, 12.724], [-4.297, -0.348, 12.724], [-4.069, 4.005, 12.724], [-5.807, -1.915, 10.615], [-5.578, 2.438, 10.615], [-5.35, 6.791, 10.615], [-1.466, -1.519, 10.615], [-1.238, 2.834, 10.615], [-10.147, -2.31, 10.615], [-9.919, 2.042, 10.615], [-6.035, -6.267, 10.615], [-2.806, 9.434, 9.836], [-8.06, -8.372, 9.836], [-7.832, -4.02, 9.836], [-7.603, 0.333, 9.836], [-7.375, 4.686, 9.836], [-3.491, -3.624, 9.836], [-3.263, 0.729, 9.836], [-3.034, 5.081, 9.836], [-4.772, -0.838, 7.836], [-4.544, 3.514, 7.836], [-4.316, 7.867, 7.836], [-0.432, -0.442, 7.836], [-9.341, -5.586, 7.836], [-9.113, -1.234, 7.836], [-8.884, 3.119, 7.836], [-5.001, -5.191, 7.836], [-10.91, 1.014, 7.134], [-7.026, -7.296, 7.134], [-6.798, -2.943, 7.134], [-6.569, 1.409, 7.134], [-6.341, 5.762, 7.134], [-2.457, -2.547, 7.134], [-2.229, 1.805, 7.134], [-2.0, 6.158, 7.134]]}}], "notes_on_the_results": {"notes": ["in the slab's own method the sheet's conduction edge lies at −0.03 eV from the Fermi level, so with 0.1 eV of smearing electrons enter that band and hold the Fermi level there; the electron barrier uses HSE06's edge with its spin–orbit shift, which lies at +0.23 eV from that one"]}, "run_times": ["starting structure from the learned potential PET-MAD, 2 runs (103 to 119 atoms): 26 to 29 s each on 16 vCPUs (Intel Xeon).", "r²SCAN+rVV10 relaxation in our DFT code, 2 runs (103 to 119 atoms): 589 to 646 s each on 60 vCPUs (AMD EPYC, Intel Xeon).", "r²SCAN+rVV10 single point in our DFT code, 2 runs (103 to 119 atoms): 154 to 367 s each on 60 vCPUs (AMD EPYC, Intel Xeon).", "r²SCAN+rVV10 single points on the whole and its two parts in our DFT code, 2 runs (103 to 119 atoms): 242 to 1,094 s each on 60 vCPUs (AMD EPYC, Intel Xeon)."]}